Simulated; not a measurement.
{"material": "monolayer WS₂ on Bi(0001)", "family": "contacts to monolayer semiconductors", "design": {"channel": "WS2", "contact": "Bi", "face": null}, "system": "monolayer WS₂ on Bi(0001)", "channel": "WS₂", "contact": "Bi", "contact_structure": "arsenic type", "contact_face": "(0001)", "method": "One unstrained sheet on a slab of the contact, relaxed in r²SCAN+rVV10 by our DFT code, with 0.1 eV of Gaussian smearing, from a structure that the learned potential PET-MAD had chosen and relaxed. The free sheet's HSE06 band edges, with spin–orbit shifts from r²SCAN in VASP, are placed by the electrostatic potential at the sheet's innermost atoms. The values are the cells' weighted mean.", "check_against_measurements": {"summary": "Against published spectra of 18 monolayers on clean conductors (such as those of Bruix et al.), hole barriers were 0.20 eV off (root mean square, and 0.64 at worst), and the change from one channel to another 0.13 eV off, while three monolayer transistors' electron barriers (Xing et al. and Liu et al.) were 0.16 to 0.63 eV under the calculated ones. The change from one contact to another is much less sure: in those spectra it was 0.23 eV off, no better than predicting no change (0.20), and in devices, mostly of thicker flakes that were calculated as one sheet, it was 0.34 eV off against 0.42, a gain that rests on one laboratory's series, with only 5 of 14 large calculated changes measured at half their size or more. One more measured contact gave no result, as its relaxation didn't settle. A later comparison, with one spectrum each of MoSSe, WSSe, PtTe₂, phosphorene, arsenene and PbI₂ (such as that of Sakano et al.), was worse: their hole barriers were 0.38 eV off (0.73 for phosphorene), and a change of channel 0.41 eV, against 0.73 for predicting none. Beyond those, only the dichalcogenides of Mo and W, PtSe₂, InSe and GaSe were compared. The other properties, the metallic compounds and most of the other contacts weren't.", "properties": {"electron barrier": {"bar": "missed, with an error of 0.23 eV in a change of contact in spectra, against 0.20 for predicting no change, though it met the bar in devices and, over all the spectra, for a change of channel", "least_change_taken_as_resolved": "0.45 eV"}, "hole barrier": {"bar": "missed, with an error of 0.23 eV in a change of contact in spectra, against 0.20 for predicting no change, though it met the bar in devices and, over all the spectra, for a change of channel", "least_change_taken_as_resolved": "0.45 eV"}}, "failed": {"a barrier's change between two contacts, against spectra": "an error in a change of 0.23 eV, against a bar of 0.40 and 0.20 for predicting no change, though it beat that against devices"}}, "limits": "This is an ideal, clean and static contact to an undoped sheet, unlike a metal that is evaporated straight onto one. The free sheet's edges are moved rigidly, which leaves out the contact's screening of the gap and the mixing of their states. Barriers read from transistors can be far lower. Only pure Fe, Co and Ni have spin, and no charge density wave is looked for. The sheet can shift one thin slab's work function by up to about 0.3 eV.", "definitions": "The electron barrier is the sheet's conduction edge less the Fermi level, and the hole barrier the Fermi level less its valence edge. The spacing is between the two facing planes of atoms. The work of separation parts the two without letting either relax.", "free_sheet": {"structure": "2H", "lattice_A": [3.17, 3.17], "ionisation_energy_eV": 5.89, "electron_affinity_eV": 3.823}, "values": {"electron_barrier_eV": 0.352, "hole_barrier_eV": 1.715, "work_function_of_slab_underside_eV": 4.219, "vacuum_level_change_on_adding_sheet_eV": -0.031, "rigid_work_of_separation_J_per_m2": 0.282, "spacing_between_outer_planes_A": 3.306}, "cells": [{"contact_thickness": "6 planes", "contact_strains": [0.0189, 0.0189], "area_A2": 165.3, "weight": 0.5, "values": {"electron_barrier_eV": 0.339, "hole_barrier_eV": 1.728, "work_function_of_slab_underside_eV": 4.203, "vacuum_level_change_on_adding_sheet_eV": -0.029, "rigid_work_of_separation_J_per_m2": 0.281, "spacing_between_outer_planes_A": 3.302}, "largest_force_eV_per_A": 0.008, "structure_from_learned_potential": {"cell_A": [[-11.093, 8.235, 0.0], [-1.585, -13.725, 0.0], [0.0, 0.0, 30.032]], "symbols": ["W", "S", "S", "W", "S", "S", "W", "S", "S", "W", "S", "S", "W", "S", "S", "W", "S", "S", "W", "S", "S", "W", "S", "S", "W", "S", "S", "W", "S", "S", "W", "S", "S", "W", "S", "S", "W", "S", "S", "W", "S", "S", "W", "S", "S", "W", "S", "S", "W", "S", "S", "W", "S", "S", "W", "S", "S", "Bi", "Bi", "Bi", "Bi", "Bi", "Bi", "Bi", "Bi", "Bi", "Bi", "Bi", "Bi", "Bi", "Bi", "Bi", "Bi", "Bi", "Bi", "Bi", "Bi", "Bi", "Bi", "Bi", "Bi", "Bi", "Bi", "Bi", "Bi", "Bi", "Bi", "Bi", "Bi", "Bi", "Bi", "Bi", "Bi", "Bi", "Bi", "Bi", "Bi", "Bi", "Bi", "Bi", "Bi", "Bi", "Bi", "Bi", "Bi", "Bi", "Bi", "Bi", "Bi", "Bi", "Bi"], "positions_A": [[-16.556, -11.505, 21.464], [-16.557, -9.677, 23.028], [-16.556, -9.677, 19.901], [-18.14, -8.762, 21.466], [-18.142, -6.93, 23.029], [-18.147, -6.93, 19.909], [-19.728, -6.017, 21.467], [-19.726, -4.184, 23.029], [-19.718, -4.183, 19.914], [-11.799, -14.249, 21.467], [-11.802, -12.419, 23.027], [-11.802, -12.422, 19.899], [-13.387, -11.509, 21.464], [-13.388, -9.677, 23.029], [-13.388, -9.672, 19.921], [-14.976, -8.759, 21.468], [-14.971, -6.93, 23.027], [-14.968, -6.931, 19.902], [-16.557, -6.018, 21.465], [-16.556, -4.187, 23.028], [-16.556, -4.192, 19.906], [-18.138, -3.27, 21.468], [-18.143, -1.44, 23.03], [-18.141, -1.44, 19.904], [-19.726, -0.526, 21.464], [-19.728, 1.302, 23.031], [-19.724, 1.309, 19.911], [-10.219, -11.506, 21.464], [-10.216, -9.677, 23.028], [-10.218, -9.679, 19.901], [-11.8, -8.76, 21.469], [-11.804, -6.93, 23.029], [-11.798, -6.934, 19.905], [-13.387, -6.017, 21.463], [-13.39, -4.187, 23.028], [-13.389, -4.183, 19.906], [-14.973, -3.27, 21.464], [-14.97, -1.442, 23.028], [-14.97, -1.44, 19.903], [-16.557, -0.53, 21.469], [-16.554, 1.304, 23.032], [-16.562, 1.299, 19.918], [-18.143, 2.219, 21.472], [-18.141, 4.052, 23.03], [-18.136, 4.046, 19.908], [-10.218, -6.015, 21.468], [-10.216, -4.186, 23.031], [-10.218, -4.188, 19.907], [-11.802, -3.275, 21.471], [-11.802, -1.44, 23.03], [-11.798, -1.447, 19.921], [-13.389, -0.525, 21.465], [-13.387, 1.304, 23.026], [-13.386, 1.304, 19.897], [-8.633, -3.272, 21.466], [-8.633, -1.442, 23.029], [-8.632, -1.443, 19.902], [-7.408, 5.468, 16.751], [-7.975, 0.883, 16.727], [-3.713, 2.762, 16.757], [-8.472, -3.664, 16.763], [-4.206, -1.837, 16.746], [0.003, -0.006, 16.737], [-4.732, -6.374, 16.707], [-11.612, 3.632, 16.667], [-12.189, -0.886, 16.681], [-11.108, -3.353, 15.18], [-10.025, 5.801, 15.161], [-7.412, -6.101, 15.205], [-10.573, 1.196, 15.104], [-6.36, 3.018, 15.198], [-3.751, -8.836, 15.146], [-6.863, -1.549, 15.2], [-2.649, 0.325, 15.199], [-3.162, -4.242, 15.133], [-10.037, -5.795, 12.66], [-8.98, 3.355, 12.66], [-6.339, -8.54, 12.66], [-9.509, -1.22, 12.66], [-5.283, 0.61, 12.66], [-2.641, -11.285, 12.66], [-5.811, -3.965, 12.66], [-1.585, -2.135, 12.66], [-2.113, -6.71, 12.66], [-1.056, -9.15, 11.105], [-1.585, -13.724, 11.105], [-8.452, -3.66, 11.105], [-0.528, -4.575, 11.105], [-7.396, 5.49, 11.105], [-4.754, -6.405, 11.105], [-7.924, 0.915, 11.105], [-3.698, 2.745, 11.105], [-4.226, -1.83, 11.105], [-11.093, -3.355, 8.567], [-10.037, 5.795, 8.567], [-7.396, -6.1, 8.567], [-10.565, 1.22, 8.567], [-6.339, 3.05, 8.567], [-3.698, -8.845, 8.567], [-6.867, -1.525, 8.567], [-2.641, 0.305, 8.567], [-3.17, -4.27, 8.567], [-2.113, -6.71, 7.0], [-2.641, -11.285, 7.0], [-9.509, -1.22, 7.0], [-1.585, -2.135, 7.0], [-10.037, -5.795, 7.0], [-5.811, -3.965, 7.0], [-8.98, 3.355, 7.0], [-6.339, -8.54, 7.0], [-5.283, 0.61, 7.0]]}, "structure_after_dft": {"cell_A": [[-11.093, 8.235, 0.0], [-1.585, -13.725, 0.0], [0.0, 0.0, 30.032]], "symbols": ["W", "S", "S", "W", "S", "S", "W", "S", "S", "W", "S", "S", "W", "S", "S", "W", "S", "S", "W", "S", "S", "W", "S", "S", "W", "S", "S", "W", "S", "S", "W", "S", "S", "W", "S", "S", "W", "S", "S", "W", "S", "S", "W", "S", "S", "W", "S", "S", "W", "S", "S", "W", "S", "S", "W", "S", "S", "Bi", "Bi", "Bi", "Bi", "Bi", "Bi", "Bi", "Bi", "Bi", "Bi", "Bi", "Bi", "Bi", "Bi", "Bi", "Bi", "Bi", "Bi", "Bi", "Bi", "Bi", "Bi", "Bi", "Bi", "Bi", "Bi", "Bi", "Bi", "Bi", "Bi", "Bi", "Bi", "Bi", "Bi", "Bi", "Bi", "Bi", "Bi", "Bi", "Bi", "Bi", "Bi", "Bi", "Bi", "Bi", "Bi", "Bi", "Bi", "Bi", "Bi", "Bi", "Bi", "Bi", "Bi"], "positions_A": [[-16.554, -11.506, 21.476], [-16.555, -9.676, 23.04], [-16.554, -9.674, 19.908], [-18.138, -8.759, 21.479], [-18.14, -6.93, 23.044], [-18.145, -6.927, 19.921], [-19.726, -6.013, 21.484], [-19.724, -4.182, 23.045], [-19.715, -4.182, 19.926], [-11.798, -14.25, 21.478], [-11.799, -12.418, 23.038], [-11.8, -12.42, 19.906], [-13.386, -11.504, 21.477], [-13.386, -9.676, 23.047], [-13.386, -9.668, 19.934], [-14.971, -8.758, 21.482], [-14.968, -6.929, 23.043], [-14.968, -6.929, 19.911], [-16.554, -6.017, 21.481], [-16.552, -4.186, 23.044], [-16.555, -4.19, 19.918], [-18.135, -3.268, 21.484], [-18.139, -1.438, 23.043], [-18.139, -1.44, 19.91], [-19.724, -0.524, 21.478], [-19.726, 1.304, 23.046], [-19.72, 1.312, 19.922], [-10.214, -11.504, 21.476], [-10.212, -9.677, 23.042], [-10.217, -9.674, 19.911], [-11.798, -8.76, 21.486], [-11.8, -6.928, 23.044], [-11.797, -6.934, 19.916], [-13.384, -6.014, 21.478], [-13.388, -4.186, 23.045], [-13.385, -4.181, 19.918], [-14.97, -3.27, 21.479], [-14.967, -1.44, 23.041], [-14.967, -1.439, 19.911], [-16.554, -0.527, 21.481], [-16.55, 1.303, 23.047], [-16.562, 1.302, 19.929], [-18.139, 2.221, 21.49], [-18.138, 4.054, 23.045], [-18.135, 4.046, 19.918], [-10.215, -6.014, 21.481], [-10.212, -4.186, 23.044], [-10.218, -4.185, 19.914], [-11.8, -3.273, 21.488], [-11.798, -1.438, 23.046], [-11.796, -1.448, 19.932], [-13.382, -0.524, 21.479], [-13.384, 1.306, 23.039], [-13.384, 1.304, 19.904], [-8.629, -3.27, 21.477], [-8.632, -1.441, 23.042], [-8.628, -1.44, 19.909], [-7.394, 5.463, 16.641], [-7.977, 0.893, 16.605], [-3.698, 2.772, 16.642], [-8.472, -3.647, 16.652], [-4.196, -1.846, 16.632], [0.008, -0.014, 16.64], [-4.709, -6.367, 16.599], [-11.602, 3.619, 16.549], [-12.178, -0.87, 16.569], [-11.107, -3.353, 15.06], [-10.015, 5.799, 15.038], [-7.399, -6.094, 15.088], [-10.563, 1.2, 14.951], [-6.345, 3.026, 15.061], [-3.732, -8.829, 15.011], [-6.854, -1.543, 15.068], [-2.636, 0.321, 15.074], [-3.15, -4.247, 14.993], [-10.037, -5.795, 12.645], [-8.98, 3.355, 12.645], [-6.339, -8.54, 12.645], [-9.509, -1.22, 12.645], [-5.283, 0.61, 12.645], [-2.641, -11.285, 12.645], [-5.811, -3.965, 12.645], [-1.585, -2.135, 12.645], [-2.113, -6.71, 12.645], [-1.056, -9.15, 11.08], [-1.585, -13.724, 11.08], [-8.452, -3.66, 11.08], [-0.528, -4.575, 11.08], [-7.396, 5.49, 11.08], [-4.754, -6.405, 11.08], [-7.924, 0.915, 11.08], [-3.698, 2.745, 11.08], [-4.226, -1.83, 11.08], [-11.093, -3.355, 8.688], [-10.037, 5.795, 8.688], [-7.396, -6.1, 8.688], [-10.565, 1.22, 8.688], [-6.339, 3.05, 8.688], [-3.698, -8.845, 8.688], [-6.867, -1.525, 8.688], [-2.641, 0.305, 8.688], [-3.17, -4.27, 8.688], [-2.113, -6.71, 7.109], [-2.641, -11.285, 7.109], [-9.509, -1.22, 7.109], [-1.585, -2.135, 7.109], [-10.037, -5.795, 7.109], [-5.811, -3.965, 7.109], [-8.98, 3.355, 7.109], [-6.339, -8.54, 7.109], [-5.283, 0.61, 7.109]]}}, {"contact_thickness": "8 planes", "contact_strains": [0.0189, 0.0189], "area_A2": 165.3, "weight": 0.5, "values": {"electron_barrier_eV": 0.365, "hole_barrier_eV": 1.701, "work_function_of_slab_underside_eV": 4.234, "vacuum_level_change_on_adding_sheet_eV": -0.034, "rigid_work_of_separation_J_per_m2": 0.282, "spacing_between_outer_planes_A": 3.31}, "largest_force_eV_per_A": 0.013, "structure_from_learned_potential": {"cell_A": [[-11.093, 8.235, 0.0], [-1.585, -13.725, 0.0], [0.0, 0.0, 34.062]], "symbols": ["W", "S", "S", "W", "S", "S", "W", "S", "S", "W", "S", "S", "W", "S", "S", "W", "S", "S", "W", "S", "S", "W", "S", "S", "W", "S", "S", "W", "S", "S", "W", "S", "S", "W", "S", "S", "W", "S", "S", "W", "S", "S", "W", "S", "S", "W", "S", "S", "W", "S", "S", "W", "S", "S", "W", "S", "S", "Bi", "Bi", "Bi", "Bi", "Bi", "Bi", "Bi", "Bi", "Bi", "Bi", "Bi", "Bi", "Bi", "Bi", "Bi", "Bi", "Bi", "Bi", "Bi", "Bi", "Bi", "Bi", "Bi", "Bi", "Bi", "Bi", "Bi", "Bi", "Bi", "Bi", "Bi", "Bi", "Bi", "Bi", "Bi", "Bi", "Bi", "Bi", "Bi", "Bi", "Bi", "Bi", "Bi", "Bi", "Bi", "Bi", "Bi", "Bi", "Bi", "Bi", "Bi", "Bi", "Bi", "Bi", "Bi", "Bi", "Bi", "Bi", "Bi", "Bi", "Bi", "Bi", "Bi", "Bi", "Bi", "Bi", "Bi", "Bi", "Bi", "Bi", "Bi", "Bi"], "positions_A": [[-15.43, -16.579, 25.499], [-15.43, -14.748, 27.06], [-15.433, -14.752, 23.935], [-17.016, -13.839, 25.499], [-17.016, -12.003, 27.059], [-17.01, -12.007, 23.951], [-18.603, -11.089, 25.494], [-18.6, -9.26, 27.055], [-18.598, -9.261, 23.927], [-10.677, -19.329, 25.497], [-10.675, -17.495, 27.06], [-10.681, -17.497, 23.95], [-12.264, -16.579, 25.502], [-12.261, -14.746, 27.059], [-12.255, -14.751, 23.937], [-13.847, -13.835, 25.494], [-13.846, -12.005, 27.057], [-13.846, -12.008, 23.931], [-15.427, -11.088, 25.497], [-15.432, -9.259, 27.058], [-15.43, -9.26, 23.931], [-17.015, -8.347, 25.494], [-17.017, -6.517, 27.061], [-17.015, -6.509, 23.948], [-18.603, -5.598, 25.499], [-18.599, -3.769, 27.06], [-18.597, -3.771, 23.934], [-9.09, -16.579, 25.494], [-9.093, -14.751, 27.058], [-9.089, -14.752, 23.932], [-10.675, -13.835, 25.494], [-10.678, -12.005, 27.059], [-10.68, -12.002, 23.936], [-12.263, -11.089, 25.495], [-12.261, -9.26, 27.059], [-12.256, -9.256, 23.94], [-13.847, -8.346, 25.496], [-13.844, -6.516, 27.061], [-13.848, -6.518, 23.938], [-15.429, -5.6, 25.503], [-15.431, -3.768, 27.062], [-15.424, -3.775, 23.94], [-17.016, -2.855, 25.495], [-17.017, -1.025, 27.058], [-17.016, -1.024, 23.932], [-9.092, -11.094, 25.498], [-9.09, -9.26, 27.059], [-9.091, -9.268, 23.944], [-10.675, -8.344, 25.498], [-10.677, -6.514, 27.06], [-10.676, -6.514, 23.932], [-12.261, -5.6, 25.496], [-12.262, -3.771, 27.062], [-12.26, -3.769, 23.938], [-7.506, -8.344, 25.493], [-7.506, -6.515, 27.057], [-7.506, -6.514, 23.929], [-7.41, 5.546, 20.767], [-7.908, 0.909, 20.79], [-3.717, 2.76, 20.782], [-8.414, -3.646, 20.71], [-4.216, -1.878, 20.734], [-0.004, 0.01, 20.799], [-4.794, -6.408, 20.694], [-11.652, 3.629, 20.782], [-12.167, -0.925, 20.769], [-11.098, -3.355, 19.209], [-10.076, 5.789, 19.236], [-7.429, -6.091, 19.129], [-10.554, 1.204, 19.228], [-6.369, 3.08, 19.232], [-3.71, -8.867, 19.185], [-6.841, -1.491, 19.169], [-2.644, 0.311, 19.233], [-3.159, -4.304, 19.154], [-10.037, -5.795, 16.698], [-8.98, 3.355, 16.698], [-6.339, -8.54, 16.698], [-9.509, -1.22, 16.698], [-5.283, 0.61, 16.698], [-2.641, -11.285, 16.698], [-5.811, -3.965, 16.698], [-1.585, -2.135, 16.698], [-2.113, -6.71, 16.698], [-1.056, -9.15, 15.14], [-1.585, -13.724, 15.14], [-8.452, -3.66, 15.14], [-0.528, -4.575, 15.14], [-7.396, 5.49, 15.14], [-4.754, -6.405, 15.14], [-7.924, 0.915, 15.14], [-3.698, 2.745, 15.14], [-4.226, -1.83, 15.14], [-11.093, -3.355, 12.655], [-10.037, 5.795, 12.655], [-7.396, -6.1, 12.655], [-10.565, 1.22, 12.655], [-6.339, 3.05, 12.655], [-3.698, -8.845, 12.655], [-6.867, -1.525, 12.655], [-2.641, 0.305, 12.655], [-3.17, -4.27, 12.655], [-2.113, -6.71, 11.1], [-2.641, -11.285, 11.1], [-9.509, -1.22, 11.1], [-1.585, -2.135, 11.1], [-10.037, -5.795, 11.1], [-5.811, -3.965, 11.1], [-8.98, 3.355, 11.1], [-6.339, -8.54, 11.1], [-5.283, 0.61, 11.1], [-1.056, -9.15, 8.57], [-1.585, -13.724, 8.57], [-8.452, -3.66, 8.57], [-0.528, -4.575, 8.57], [-7.396, 5.49, 8.57], [-4.754, -6.405, 8.57], [-7.924, 0.915, 8.57], [-3.698, 2.745, 8.57], [-4.226, -1.83, 8.57], [-3.17, -4.27, 7.0], [-3.698, -8.845, 7.0], [-10.565, 1.22, 7.0], [-2.641, 0.305, 7.0], [-11.093, -3.355, 7.0], [-6.867, -1.525, 7.0], [-10.037, 5.795, 7.0], [-7.396, -6.1, 7.0], [-6.339, 3.05, 7.0]]}, "structure_after_dft": {"cell_A": [[-11.093, 8.235, 0.0], [-1.585, -13.725, 0.0], [0.0, 0.0, 34.062]], "symbols": ["W", "S", "S", "W", "S", "S", "W", "S", "S", "W", "S", "S", "W", "S", "S", "W", "S", "S", "W", "S", "S", "W", "S", "S", "W", "S", "S", "W", "S", "S", "W", "S", "S", "W", "S", "S", "W", "S", "S", "W", "S", "S", "W", "S", "S", "W", "S", "S", "W", "S", "S", "W", "S", "S", "W", "S", "S", "Bi", "Bi", "Bi", "Bi", "Bi", "Bi", "Bi", "Bi", "Bi", "Bi", "Bi", "Bi", "Bi", "Bi", "Bi", "Bi", "Bi", "Bi", "Bi", "Bi", "Bi", "Bi", "Bi", "Bi", "Bi", "Bi", "Bi", "Bi", "Bi", "Bi", "Bi", "Bi", "Bi", "Bi", "Bi", "Bi", "Bi", "Bi", "Bi", "Bi", "Bi", "Bi", "Bi", "Bi", "Bi", "Bi", "Bi", "Bi", "Bi", "Bi", "Bi", "Bi", "Bi", "Bi", "Bi", "Bi", "Bi", "Bi", "Bi", "Bi", "Bi", "Bi", "Bi", "Bi", "Bi", "Bi", "Bi", "Bi", "Bi", "Bi", "Bi", "Bi"], "positions_A": [[-15.428, -16.576, 25.497], [-15.427, -14.746, 27.06], [-15.433, -14.746, 23.932], [-17.014, -13.832, 25.502], [-17.013, -11.998, 27.062], [-17.008, -12.004, 23.95], [-18.597, -11.085, 25.493], [-18.597, -9.256, 27.055], [-18.598, -9.256, 23.92], [-10.675, -19.322, 25.494], [-10.673, -17.493, 27.062], [-10.682, -17.49, 23.948], [-12.261, -16.574, 25.504], [-12.258, -14.742, 27.061], [-12.255, -14.748, 23.934], [-13.843, -13.832, 25.494], [-13.844, -12.002, 27.059], [-13.843, -12.002, 23.926], [-15.426, -11.086, 25.497], [-15.429, -9.254, 27.056], [-15.428, -9.256, 23.924], [-17.015, -8.34, 25.492], [-17.016, -6.513, 27.062], [-17.012, -6.503, 23.945], [-18.6, -5.595, 25.496], [-18.596, -3.767, 27.059], [-18.597, -3.766, 23.926], [-9.089, -16.578, 25.494], [-9.09, -14.747, 27.057], [-9.089, -14.748, 23.926], [-10.674, -13.83, 25.495], [-10.676, -12.001, 27.06], [-10.678, -11.998, 23.934], [-12.261, -11.085, 25.497], [-12.259, -9.255, 27.06], [-12.253, -9.252, 23.937], [-13.843, -8.341, 25.494], [-13.84, -6.514, 27.061], [-13.848, -6.512, 23.933], [-15.427, -5.597, 25.505], [-15.428, -3.764, 27.062], [-15.425, -3.772, 23.937], [-17.012, -2.851, 25.494], [-17.016, -1.022, 27.059], [-17.012, -1.02, 23.928], [-9.089, -11.09, 25.499], [-9.087, -9.257, 27.061], [-9.091, -9.264, 23.941], [-10.672, -8.34, 25.499], [-10.674, -6.509, 27.058], [-10.675, -6.512, 23.925], [-12.259, -5.596, 25.493], [-12.261, -3.768, 27.06], [-12.257, -3.763, 23.931], [-7.504, -8.342, 25.492], [-7.504, -6.512, 27.054], [-7.504, -6.511, 23.923], [-7.387, 5.545, 20.619], [-7.898, 0.9, 20.649], [-3.716, 2.755, 20.651], [-8.399, -3.651, 20.578], [-4.214, -1.888, 20.6], [0.02, 0.008, 20.661], [-4.797, -6.393, 20.557], [-11.654, 3.64, 20.637], [-12.167, -0.911, 20.65], [-11.087, -3.343, 19.072], [-10.056, 5.791, 19.077], [-7.417, -6.089, 18.965], [-10.551, 1.207, 19.08], [-6.353, 3.068, 19.073], [-3.706, -8.862, 19.049], [-6.836, -1.502, 19.014], [-2.632, 0.306, 19.092], [-3.158, -4.297, 18.992], [-10.037, -5.795, 16.647], [-8.98, 3.355, 16.647], [-6.339, -8.54, 16.647], [-9.509, -1.22, 16.647], [-5.283, 0.61, 16.647], [-2.641, -11.285, 16.647], [-5.811, -3.965, 16.647], [-1.585, -2.135, 16.647], [-2.113, -6.71, 16.647], [-1.056, -9.15, 15.075], [-1.585, -13.724, 15.075], [-8.452, -3.66, 15.075], [-0.528, -4.575, 15.075], [-7.396, 5.49, 15.075], [-4.754, -6.405, 15.075], [-7.924, 0.915, 15.075], [-3.698, 2.745, 15.075], [-4.226, -1.83, 15.075], [-11.093, -3.355, 12.711], [-10.037, 5.795, 12.711], [-7.396, -6.1, 12.711], [-10.565, 1.22, 12.711], [-6.339, 3.05, 12.711], [-3.698, -8.845, 12.711], [-6.867, -1.525, 12.711], [-2.641, 0.305, 12.711], [-3.17, -4.27, 12.711], [-2.113, -6.71, 11.142], [-2.641, -11.285, 11.142], [-9.509, -1.22, 11.142], [-1.585, -2.135, 11.142], [-10.037, -5.795, 11.142], [-5.811, -3.965, 11.142], [-8.98, 3.355, 11.142], [-6.339, -8.54, 11.142], [-5.283, 0.61, 11.142], [-1.056, -9.15, 8.743], [-1.585, -13.724, 8.743], [-8.452, -3.66, 8.743], [-0.528, -4.575, 8.743], [-7.396, 5.49, 8.743], [-4.754, -6.405, 8.743], [-7.924, 0.915, 8.743], [-3.698, 2.745, 8.743], [-4.226, -1.83, 8.743], [-3.17, -4.27, 7.166], [-3.698, -8.845, 7.166], [-10.565, 1.22, 7.166], [-2.641, 0.305, 7.166], [-11.093, -3.355, 7.166], [-6.867, -1.525, 7.166], [-10.037, 5.795, 7.166], [-7.396, -6.1, 7.166], [-6.339, 3.05, 7.166]]}}], "run_times": ["starting structure from the learned potential PET-MAD, 2 runs (111 to 129 atoms): 48 to 50 s each on 16 vCPUs (AMD EPYC).", "r²SCAN+rVV10 relaxation in our DFT code, 2 runs (111 to 129 atoms): 649 to 939 s each on 60 vCPUs (AMD EPYC, Intel Xeon).", "r²SCAN+rVV10 single point in our DFT code, 2 runs (111 to 129 atoms): 399 to 813 s each on 60 vCPUs (AMD EPYC).", "r²SCAN+rVV10 single points on the whole and its two parts in our DFT code, 2 runs (111 to 129 atoms): 436 to 569 s each on 60 vCPUs (AMD EPYC)."]}